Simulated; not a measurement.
{"formula": "Rb2Cr2O7", "space_group": "C2/c", "property": "phonon spectrum", "method": {"name": "harmonic phonons by finite displacements in r²SCAN", "program": "The DFT code for the forces and phonopy 4.13 for the interpolation, with our own scripts for the force constants and sums", "known_error": "In our tests of r²SCAN on insulators without moments, the highest optical frequency at Γ, without any longitudinal shift, was typically 1.3% from the measured one (91 crystals) and the entropy at 298 K 1.2% (62), with nine in ten within about 6 and 4%, but one soft polar mode was 30% too low."}, "notes": ["The force constants are from frozen waves at 6 distinct wavevectors, on a superlattice that is at least 15 Å across.", "The LO–TO splitting is from Born charges and ε∞ found by perturbation theory with r²SCAN.", "The optical frequencies at Γ are without the shift of the longitudinal modes.", "The sums over the modes are given whether or not the crystal survives to each temperature, and leave out anharmonicity and thermal expansion.", "An instability between the calculated wavevectors could be missed, as could a weak one to a uniform strain.", "The Debye temperature is that of a Debye spectrum with the same mean frequency, and can lie far from the usual one, which rests on the sound waves.", "Wavevectors q are in the reciprocal axes of the conventional cell.", "The remaining notes are on the crystal's structure and ground state.", "In a chromate or an alkali metal's vanadate, the gap in r²SCAN can be too wide, as four were by 15 to 23% in our tests."], "caution": "Some of these results are doubtful; see the notes after them.", "values": {"has_imaginary_modes": false, "highest_frequency_cm-1": 1040, "optical_frequencies_at_gamma_cm-1": [23, 42, 42, 48, 53, 57, 60, 68, 71, 71, 76, 85, 85, 87, 90, 93, 94, 104, 115, 125, 128, 132, 134, 137, 141, 141, 142, 232, 234, 237, 242, 242, 243, 342, 342, 380, 381, 381, 387, 387, 388, 393, 398, 404, 407, 412, 412, 596, 601, 779, 784, 948, 949, 970, 974, 974, 981, 983, 984, 1000, 1003, 1006, 1009], "highest_longitudinal_frequency_at_gamma_cm-1": 1040, "frequencies_at_zone_boundary_cm-1": {"q = (1, 0, 0)": [21, 24, 31, 34, 35, 47, 55, 55, 61, 65, 67, 76, 77, 78, 78, 79, 82, 87, 102, 103, 107, 111, 116, 128, 129, 136, 136, 137, 140, 143, 234, 237, 237, 242, 242, 246, 341, 346, 377, 383, 384, 385, 387, 391, 392, 393, 406, 407, 409, 418, 599, 601, 779, 827, 950, 950, 972, 974, 975, 976, 987, 989, 992, 1012, 1013, 1022], "q = (1, 0, 1/2)": [26, 26, 43, 43, 51, 51, 56, 56, 60, 60, 68, 68, 77, 77, 87, 87, 89, 89, 98, 98, 103, 103, 120, 120, 133, 133, 137, 137, 140, 140, 234, 234, 241, 241, 243, 243, 343, 343, 380, 380, 385, 385, 389, 389, 392, 392, 407, 407, 413, 413, 599, 599, 801, 801, 950, 950, 971, 971, 976, 976, 987, 987, 1008, 1008, 1018, 1018], "q = (0, 0, 1/2)": [29, 29, 34, 34, 41, 41, 54, 54, 64, 64, 73, 73, 82, 82, 83, 83, 87, 87, 95, 95, 103, 103, 128, 128, 133, 133, 139, 139, 142, 142, 233, 233, 239, 239, 243, 243, 342, 342, 380, 380, 384, 384, 388, 388, 396, 396, 407, 407, 411, 411, 599, 599, 789, 789, 949, 949, 974, 974, 977, 977, 993, 993, 1000, 1000, 1021, 1021], "q = (1/2, 1/2, 0)": [30, 37, 38, 44, 53, 56, 57, 57, 64, 65, 66, 73, 74, 75, 78, 80, 82, 87, 97, 101, 107, 110, 124, 126, 130, 134, 135, 138, 141, 147, 232, 235, 238, 240, 242, 243, 341, 344, 381, 382, 384, 387, 388, 389, 392, 393, 404, 409, 410, 412, 599, 600, 786, 793, 949, 949, 972, 973, 974, 981, 984, 986, 996, 1001, 1016, 1038], "q = (1/2, 1/2, 1/2)": [35, 40, 47, 51, 52, 58, 58, 60, 63, 67, 69, 70, 74, 75, 83, 86, 87, 92, 94, 97, 100, 101, 125, 128, 129, 134, 135, 135, 140, 143, 232, 235, 237, 241, 242, 243, 342, 342, 382, 383, 383, 386, 387, 391, 391, 397, 405, 409, 410, 411, 597, 601, 778, 800, 949, 950, 969, 971, 975, 976, 986, 990, 995, 1005, 1016, 1037]}, "dispersion_cm-1": {"(ζ, 0, 0)": {"ζ = 0": [0, 0, 0, 23, 42, 45, 48, 53, 57, 60, 71, 71, 75, 76, 85, 85, 87, 90, 94, 102, 111, 115, 125, 130, 132, 134, 137, 141, 141, 146, 232, 234, 237, 242, 242, 243, 342, 342, 380, 381, 381, 387, 388, 391, 393, 398, 405, 407, 412, 412, 596, 601, 784, 826, 949, 950, 970, 973, 981, 983, 984, 989, 1000, 1003, 1009, 1024], "ζ = 1/2*": [17, 17, 28, 34, 41, 42, 50, 50, 57, 60, 69, 70, 75, 77, 80, 84, 85, 91, 100, 103, 107, 113, 125, 128, 128, 135, 138, 139, 140, 145, 232, 235, 240, 240, 242, 244, 341, 344, 378, 383, 383, 386, 386, 391, 392, 395, 405, 409, 409, 416, 598, 600, 782, 827, 949, 950, 971, 974, 977, 978, 988, 988, 994, 1008, 1012, 1023], "ζ = 1": [21, 24, 31, 34, 35, 47, 55, 55, 61, 65, 67, 76, 77, 78, 78, 79, 82, 87, 102, 103, 107, 111, 116, 128, 129, 136, 136, 137, 140, 143, 234, 237, 237, 242, 242, 246, 341, 346, 377, 383, 384, 385, 387, 391, 392, 393, 406, 407, 409, 418, 599, 601, 779, 827, 950, 950, 972, 974, 975, 976, 987, 989, 992, 1012, 1013, 1022]}, "(0, ζ, 0)": {"ζ = 0": [0, 0, 0, 23, 42, 42, 48, 53, 57, 60, 68, 71, 75, 76, 85, 85, 88, 90, 93, 104, 106, 115, 125, 129, 132, 137, 139, 141, 142, 152, 232, 235, 237, 242, 242, 243, 342, 342, 380, 381, 381, 387, 387, 390, 393, 398, 404, 407, 412, 412, 598, 601, 779, 784, 948, 949, 970, 974, 979, 981, 983, 984, 1003, 1006, 1009, 1040], "ζ = 1/2*": [18, 34, 39, 50, 54, 56, 58, 60, 61, 66, 69, 71, 72, 74, 79, 80, 86, 88, 92, 102, 108, 109, 123, 128, 129, 135, 136, 137, 140, 147, 232, 236, 236, 241, 242, 244, 341, 344, 381, 381, 384, 385, 389, 389, 390, 395, 404, 409, 410, 412, 598, 602, 781, 795, 949, 949, 973, 973, 973, 981, 984, 986, 994, 1002, 1020, 1036], "ζ = 1": [21, 24, 31, 34, 35, 47, 55, 55, 61, 65, 67, 76, 77, 78, 78, 79, 82, 87, 102, 103, 107, 111, 116, 128, 129, 136, 136, 137, 140, 143, 234, 237, 237, 242, 242, 246, 341, 346, 377, 383, 384, 385, 387, 391, 392, 393, 406, 407, 409, 418, 599, 601, 779, 827, 950, 950, 972, 974, 975, 976, 987, 989, 992, 1012, 1013, 1022]}, "(0, 0, ζ)": {"ζ = 0": [0, 0, 0, 23, 42, 43, 48, 53, 57, 60, 71, 71, 73, 76, 85, 85, 87, 90, 94, 94, 115, 116, 125, 130, 132, 134, 137, 141, 141, 149, 232, 234, 237, 242, 242, 243, 342, 342, 380, 381, 382, 387, 388, 388, 393, 398, 405, 407, 412, 412, 596, 601, 784, 798, 949, 950, 970, 973, 981, 983, 984, 998, 1000, 1003, 1009, 1029], "ζ = 1/4*": [16, 17, 28, 37, 40, 45, 48, 56, 56, 62, 69, 73, 76, 79, 84, 85, 87, 87, 95, 96, 110, 111, 126, 129, 132, 135, 138, 139, 141, 147, 232, 234, 237, 240, 242, 244, 342, 342, 380, 381, 384, 385, 386, 392, 392, 397, 405, 409, 410, 412, 597, 601, 785, 795, 949, 949, 972, 974, 979, 979, 988, 997, 1000, 1002, 1014, 1027], "ζ = 1/2": [29, 29, 34, 34, 41, 41, 54, 54, 64, 64, 73, 73, 82, 82, 83, 83, 87, 87, 95, 95, 103, 103, 128, 128, 133, 133, 139, 139, 142, 142, 233, 233, 239, 239, 243, 243, 342, 342, 380, 380, 384, 384, 388, 388, 396, 396, 407, 407, 411, 411, 599, 599, 789, 789, 949, 949, 974, 974, 977, 977, 993, 993, 1000, 1000, 1021, 1021]}}, "density_of_states": {"bin_width_cm-1": 100, "percent_of_modes": [30, 16, 9, 15, 6, 2, 1, 2, 1, 14, 5]}, "mean_frequency_cm-1": 364, "mean_frequency_by_element_cm-1": {"Rb": 76, "Cr": 431, "O": 427}, "debye_temperature_of_the_mean_frequency_K": 699, "widest_gap_cm-1": 178, "branch_groups": [{"branches": 30, "range_cm-1": [0, 154], "kinetic_energy_percent": {"O": 44, "Rb": 40, "Cr": 16}}, {"branches": 6, "range_cm-1": [232, 246], "kinetic_energy_percent": {"O": 82, "Cr": 18}}, {"branches": 2, "range_cm-1": [341, 346], "kinetic_energy_percent": {"O": 97}}, {"branches": 12, "range_cm-1": [377, 418], "kinetic_energy_percent": {"O": 84, "Cr": 16}}, {"branches": 2, "range_cm-1": [596, 602], "kinetic_energy_percent": {"O": 61, "Cr": 39}}, {"branches": 2, "range_cm-1": [778, 844], "kinetic_energy_percent": {"O": 78, "Cr": 22}}, {"branches": 2, "range_cm-1": [948, 955], "kinetic_energy_percent": {"O": 95}}, {"branches": 10, "range_cm-1": [969, 1040], "kinetic_energy_percent": {"O": 71, "Cr": 29}}], "zero_point_energy_meV_per_atom": 67.7, "vibrational_free_energy_meV_per_atom": {"50 K": 67, "100 K": 63, "200 K": 46, "298 K": 21, "600 K": -91, "1000 K": -293}, "vibrational_entropy_J_per_K_mol_atoms": {"50 K": 4.9, "100 K": 11.3, "200 K": 20.8, "298 K": 27.8, "600 K": 42.3, "1000 K": 54.2}, "isochoric_heat_capacity_J_per_K_mol_atoms": {"50 K": 7.1, "100 K": 11.4, "200 K": 16.1, "298 K": 18.7, "600 K": 22.5, "1000 K": 24.0}, "isochoric_specific_heat_at_298_K_J_per_g_K": 0.532, "mean_on_site_force_constant_N_per_m": {"Rb": 35, "Cr": 993, "O": 277}, "rms_displacement_along_one_axis_at_298_K_Å": null, "rms_displacement_along_one_axis_at_0_K_Å": null, "rms_displacement_by_axis_at_298_K_Å": null}, "structure": {"cell": {"a": 13.326, "b": 7.605, "c": 7.712, "beta": 91.57}, "sites": [["Rb", "8f", 0.1461, 0.1453, 0.3516], ["Cr", "8f", 0.101, 0.3289, 0.859], ["O", "4e", 0, 0.5632, 0.25], ["O", "8f", 0.0585, 0.2016, 0.0073], ["O", "8f", 0.1583, 0.2093, 0.7203], ["O", "8f", 0.1763, 0.4737, 0.9397]], "relaxed_in": "r²SCAN", "starting_structure": "a measured one from the Crystallography Open Database"}, "ground_state": {"method": "r²SCAN", "program": "dft", "energy_above_hull_meV_per_atom": 0, "magnetic_order": "none"}, "notes_on_the_results": {"notes": ["No mode is imaginary at the wavevectors that were calculated. Between them the interpolation dips to 8i cm⁻¹ in a few modes, which is probably its own error. Calculated directly at q = (0, 1/4, 0), where it gave 8i, the lowest mode is 12 cm⁻¹.", "The zone's boundary is listed only where a wave doubles the cell. The softest mode there has 54% of its kinetic energy on Rb, 28% on O and 17% on Cr, and moves the atoms mostly along b. O moves furthest.", "The displacements are unsettled and may be far off, and the sums at 50 to 200 K are less sure than the rest, since they rest on the longest waves, which the interpolation makes too soft.", "The dispersion's lines are in the reciprocal axes of the conventional cell, and run from Γ up to the wave that doubles the primitive cell. A point with * is interpolated, which is least sure for the lowest branches, and can make a real mode imaginary. At ζ = 0 the longitudinal modes have their shift for that direction. Here the interpolation may well make the lowest modes too soft."]}, "run_times": {"this_property": ["r²SCAN single point, 2 runs (22 atoms, 48 k-points): 17 to 20 s each on 4 vCPUs (AMD EPYC).", "r²SCAN single point, 169 runs: from 6 s (22 atoms, 48 k-points) to 2.0 min (176 atoms, 6 k-points) on 16 vCPUs (AMD EPYC), summing to 86 min.", "r²SCAN DFPT permittivity and Born charges with their ground state (22 atoms, 3×3×3 k-mesh, further k-points of its own for the field's response): 15 s on 16 vCPUs (AMD EPYC).", "phonopy, phonon spectrum and thermal properties from given force constants (22 atoms): 8 s on 4 vCPUs (AMD EPYC).", "phonopy, phonon density of states from given force constants (22 atoms): 4 s on 4 vCPUs (AMD EPYC).", "phonopy, phonon dispersion from given force constants (22 atoms): 2 s on 4 vCPUs (AMD EPYC).", "Together these used 23 vCPU-hours."]}}